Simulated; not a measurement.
{"series": "CCHCHCHC* → CHCHC* + CHC* on Rh(211)", "what_changes": "the layer that covers the face", "about": "These values are gathered from the members' own records, and the series may have further members that aren't given here. A pair of members is compared in the methods that have both. The methods disagree on it if two put it in opposite orders, each by more than any stated margin, and it's otherwise too close to tell if one is within that margin. Signs are counted likewise. A percentage is null where the mean size is within the margin. Agreement between methods doesn't show that they're right.", "quantities": [{"quantity": "the top above the reactants, in eV", "methods_and_checks": ["Plane-wave PAW DFT. rev-vdW-DF2 made the structures and vibrations, from starts that learned potentials proposed, and r²SCAN+rVV10, optB88-vdW and RPBE are single points on those structures. optB88-vdW is close kin to rev-vdW-DF2, so their agreement shows little. RPBE has no dispersion, so it binds large fragments too weakly, to the slab and to each other. A star marks what is adsorbed. Energies are electronic, with no zero-point energy unless they say so. PET-MAD ran with D3 dispersion. A covered cell keeps its whole layer, and no barrier to getting through that is counted. Against 15 barriers of small molecules on Ru, Rh, Ir and NiAl, derived from measurements (three are those of functionals that match molecular beams, one of them RPBE), the mean absolute error was 0.41 eV (46% of the mean size) in rev-vdW-DF2, 0.50 (55%) in r²SCAN+rVV10, 0.35 (39%) in optB88-vdW and 0.16 (18%) in RPBE. On average rev-vdW-DF2 put the 7 from the gas 0.56 eV (77%) too low, the 5 splittings on the surface 0.29 eV (31%) too low and the 3 recombinations 0.28 eV (22%) too high. In rev-vdW-DF2, 29 differences between them of over 0.2 eV (0.87 on average) were 58% off, and 86% had the right sign. So rev-vdW-DF2 missed our pass mark (0.2 eV and 25%, with differences under 50% off and 85% right in sign). RPBE met it. Trends between faces are barely tested. No measured case had a halogen, a precursor or a large ligand, or was on Mo or a silicide. That check is of clean faces. Among spectators only two values were checked, water's binding among O on Ru and CO's barrier to burning among O on Rh (with 0.44 of a layer, against the measured 0.5), and the mean absolute error was 0.18 eV (20% of the mean size) in rev-vdW-DF2, 0.33 (37%) in r²SCAN+rVV10, 0.18 (21%) in optB88-vdW and 0.27 (30%) in RPBE. These are too few for a pass."], "members": [{"member": "none", "rev-vdW-DF2": 1.17, "r²SCAN+rVV10": 1.15, "optB88-vdW": 1.24, "RPBE": 1.22}, {"member": "O*, 6 in the cell, or 5.6 a nm²", "note": "Its own record lists doubts. ", "rev-vdW-DF2": 1.66, "r²SCAN+rVV10": 1.69, "optB88-vdW": 1.65, "RPBE": 1.67}], "agreement": {"margin": 0.05, "all methods but RPBE": {"on_each_member's_sign": {"agree": 2, "disagree": 0}, "on_each_pair's_order": {"agree": 1, "disagree": 0}}, "all methods": {"on_each_member's_sign": {"agree": 2, "disagree": 0}, "on_each_pair's_order": {"agree": 1, "disagree": 0}}, "r²SCAN+rVV10 against rev-vdW-DF2": {"on_each_member's_sign": {"agree": 2, "disagree": 0}, "on_each_pair's_order": {"agree": 1, "disagree": 0}, "mean_difference": 0.005, "mean_absolute_difference_as_percent_of_the_mean_size": 1.8, "mean_absolute_difference_in_changes_between_members_as_percent_of_their_mean_size": 10.2}, "optB88-vdW against rev-vdW-DF2": {"on_each_member's_sign": {"agree": 2, "disagree": 0}, "on_each_pair's_order": {"agree": 1, "disagree": 0}, "mean_difference": 0.03, "mean_absolute_difference_as_percent_of_the_mean_size": 2.8, "mean_absolute_difference_in_changes_between_members_as_percent_of_their_mean_size": 16.3}, "RPBE against rev-vdW-DF2": {"on_each_member's_sign": {"agree": 2, "disagree": 0}, "on_each_pair's_order": {"agree": 1, "disagree": 0}, "mean_difference": 0.03, "mean_absolute_difference_as_percent_of_the_mean_size": 2.1, "mean_absolute_difference_in_changes_between_members_as_percent_of_their_mean_size": 8.2}}}]}